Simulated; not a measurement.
{"formula": "LaYCu", "space_group": "I4mm", "property": "electric field gradients and quadrupole couplings", "method": {"name": "r²SCAN", "program": "dft", "known_error": "In our tests on 74 crystals, 83 quadrupole couplings of various elements lay typically 10% from the measured ones, and within 25% four times in five, though small ones can be far off."}, "notes": ["The gradients are for atoms at rest. Vzz is the tensor's principal value of largest size. A coupling is the size of eQVzz/h, for the isotope's tabulated quadrupole moment Q (Stone, IAEA, INDC(NDS)-0833, 2021)."], "caution": "Some of these results are doubtful; see the notes after them.", "values": {"sites": {"La": {"Vzz_1e21_V_per_m2": -10.3, "asymmetry": 0.0, "isotope": "139La", "quadrupole_coupling_size_MHz": 51.1, "highest_NQR_line_MHz": 10.9}, "Y": {"Vzz_1e21_V_per_m2": 2.51, "asymmetry": 0.0}, "Cu": {"Vzz_1e21_V_per_m2": -0.21, "asymmetry": 0.0, "Vzz_axis": "along c", "isotope": "63Cu", "quadrupole_coupling_size_MHz": 1.12, "highest_NQR_line_MHz": 0.558}}}, "structure": {"cell": {"a": 3.566, "c": 12.899}, "sites": [["La", "2a", 0, 0, 0], ["Y", "2a", 0, 0, 0.2665], ["Cu", "2a", 0, 0, 0.6529]], "relaxed_in": "r²SCAN", "starting_structure": "a calculated one from the Alexandria database"}, "ground_state": {"method": "r²SCAN", "program": "dft", "energy_above_hull_meV_per_atom": 80, "magnetic_order": "none"}, "notes_on_the_results": {"notes": ["By Löwdin's projections, Cu's d orbitals hold 9.69 electrons, and dxy + dx²−y² − (dxz + dyz)/2 − dz² is 0.00, with z along the axis of Vzz. These counts move charge from anions to cations, so they compare only between sites with like neighbours, and to about 0.03 electron. A positive imbalance makes Vzz more positive, but uneven p orbitals, which aren't counted, often outweigh it.", "At La and Y, a coarser mesh of k-points may change the gradient by up to a quarter, or by 0.04 × 10²¹ V/m² where it is small."]}, "run_times": {"this_property": ["r²SCAN single point with electric field gradients (3 atoms, 12,500 k-points): 15 s on 16 vCPUs (AMD EPYC).", "r²SCAN single point with electric field gradients (3 atoms, 6,561 k-points): 37 s on 4 vCPUs (AMD EPYC).", "r²SCAN single point (3 atoms, 2,700 k-points): 23 s on 4 vCPUs (AMD EPYC).", "Together these used 8.0 vCPU-minutes."]}}